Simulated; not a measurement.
{"formula": "Ni4SnSb12", "space_group": "Im-3", "property": "relaxed structure and formation energy", "method": {"name": "r²SCAN", "program": "dft", "known_error": "On compounds other than oxides and halides in our tests, it missed measured formation enthalpies by 0.06 eV per atom and volumes by 1.6% on average. Its competing phases and elements may have used any of our builds. Put on one zero, their energies agreed within 0.13 meV per atom in nine of ten, but about one magnetic run in fifty ended in another state."}, "notes": ["A learned potential took the relaxation's first steps, and DFT finished it. No distortion of lower symmetry was looked for, except any that an order of spins or orbitals brings, so the crystal may be unstable against one.", "The values with spin–orbit coupling rest on a further run, with no atom moved. All the others leave it out.", "The hull is built from a list of measured and predicted phases of these elements, in the same method. Most of those were relaxed by a learned potential and then loosely by DFT, which in a few left the potential's cell as it was.", "In our tests the cohesive energies of 22 transition metals missed by 0.4 eV per atom on average, and a compound carries its elements' errors in proportion.", "The states at the Fermi level are averaged over about 0.1 eV.", "The formation energy is relative to ferromagnetic fcc Ni, grey Sn and rhombohedral Sb.", "Our list of phases has no other structure of this formula, so none was compared.", "r²SCAN puts grey tin, the reference for Sn, about 0.1 eV per atom too far below white tin, the metal (against the real difference in Mehl et al., arXiv:2010.07168). So a metal's formation energy can be about 0.1 eV too high for each Sn atom, as our fit to measured intermetallics also finds, with a wide scatter. That changes its energy above the hull only where elemental Sn is a competing phase."], "structure": {"cell": {"a": 9.25}, "sites": [["Ni", "8c", 0.25, 0.25, 0.25], ["Sn", "2a", 0, 0, 0], ["Sb", "24g", 0, 0.158, 0.3347]], "relaxed_in": "r²SCAN", "before_relaxation": {"source": "a calculated one from the Alexandria database", "space_group": "Im-3", "cell": {"a": 9.309}, "sites": [["Ni", "8c", 0.25, 0.25, 0.25], ["Sn", "2a", 0, 0, 0], ["Sb", "24g", 0, 0.1592, 0.3347]]}}, "values": {"formation_energy_eV_per_atom": -0.065, "energy_above_hull_meV_per_atom": 73, "cohesive_energy_eV_per_atom": 3.15, "band_gap_eV": 0.0, "states_at_fermi_level_per_eV_per_atom": 0.55, "unenhanced_sommerfeld_coefficient_mJ_per_K2_per_mol_of_atoms": 1.3, "density_g_per_cm3": 7.62, "volume_Å3_per_atom": 23.28, "magnetic_order": "none", "formation_energy_with_spin_orbit_eV_per_atom": -0.062, "band_gap_with_spin_orbit_eV": 0.0, "states_at_fermi_level_with_spin_orbit_per_eV_per_atom": 0.55, "dimensions_of_bonding": 3, "is_polar": false, "nearest_neighbours_Å": {"Ni–Sb": 2.59, "Sn–Sb": 3.42}, "neighbours": {"Ni": "6 Sb at 2.59 Å [octahedron, angles 86 to 94°]", "Sn": "12 Sb at 3.42 Å [distorted icosahedron]", "Sb": "2 Ni at 2.59 Å (127° apart), 2 Sb at 2.92 and 3.06 Å and 1 Sn at 3.42 Å"}, "lowest_mixture_of_other_formulas": [{"formula": "NiSb2", "space_group": "Pnnm", "share_of_atoms": 0.706, "formation_energy_eV_per_atom": -0.193, "structure_is_from": "the Materials Project"}, {"formula": "Sb", "share_of_atoms": 0.176}, {"formula": "SnSb", "space_group": "C2/m", "share_of_atoms": 0.118, "formation_energy_eV_per_atom": -0.019, "structure_is_by_analogy": true}], "energy_above_that_mixture_meV_per_atom": 73}, "notes_on_the_results": {"notes": ["The relaxed crystal is itself among the listed phases, one from Alexandria.", "No lower state came from starting with parallel or opposed spins."]}, "run_times": {"relaxation_and_ground_state": ["The learned potential PET-OMat, first guess at the structure, which DFT may not use (17 atoms): 11 s on 4 vCPUs (AMD EPYC).", "r²SCAN single point, 6 runs (17 atoms): from 16 s (108 k-points, light settings) to 42 s (5×5×5 k-mesh, spin-polarised, light settings) on 4 vCPUs (Intel Xeon), summing to 2.9 min.", "r²SCAN single point, 3 runs (spin-polarised, light settings): from 20 s (17 atoms, 5×5×5 k-mesh) to 50 s (34 atoms, 54 k-points) on 16 vCPUs (Intel Xeon), summing to 92 s.", "r²SCAN relaxation, 2 runs (17 atoms): 11 s (5×5×5 k-mesh, 5 steps) and 21 s (6×6×6 k-mesh, 3 steps) on 16 vCPUs (Intel Xeon).", "r²SCAN single point with band energies (17 atoms, 5×5×5 k-mesh, bands at 35 k-points): 7 s on 16 vCPUs (AMD EPYC).", "r²SCAN single point with density of states (17 atoms, 4×4×4 k-mesh, 8×8×8 k-mesh for the density of states): 7 s on 16 vCPUs (AMD EPYC).", "r²SCAN+SOC single point with density of states (17 atoms, 4×4×4 k-mesh, 8×8×8 k-mesh for the density of states): 56 s on 16 vCPUs (Intel Xeon).", "Together these used 64 vCPU-minutes."]}}